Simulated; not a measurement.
{"what": "the Ga 2p, Al 2p and O 1s XPS lines at a defect", "defect": "interstitial H", "place": "1.4 Å into the amorphous Al₂O₃ from interface 1, the Ga face, (0001), of Al₀.₂₅Ga₀.₇₅N under Al₂O₃", "stack": "Al₂O₃ on Al₀.₂₅Ga₀.₇₅N(0001)", "series": ["XPS lines: interstitial H in a stack of Al₂O₃ on Al₀.₂₅Ga₀.₇₅N(0001), by its depth at interface 1, the Ga face, (0001), of Al₀.₂₅Ga₀.₇₅N under Al₂O₃"], "model": "The clean cell has 285 atoms and is 11.5 × 11.5 Å in the plane. It repeats 13 Å of Al₀.₂₅Ga₀.₇₅N and 11 Å of amorphous Al₂O₃, with no vacuum. The cell is a periodic stack of 13 Å of Al₀.₂₅Ga₀.₇₅N(0001), at GaN's r²SCAN lattice in the plane, and 11 Å of amorphous Al₂O₃, of about 3.2 g/cm³. The alloy's Al atoms lie at random, while its band edges are those of an ordered crystal. The channel's two faces have 12 N–Al, 10 Ga–O, 4 Al–O, 3 N–H and 1 Ga–H bonds. The film has just enough oxygen to close every shell. The learned potentials NEP89 and PET-MAD melted the film and cooled it over about 110 ps, with restraints that kept the faces' chosen bonds, the layers and a small dipole, and hindered its crystallising. It was chosen from several such quenches for a clean gap and a weak field in the channel, in r²SCAN, as Al₂O₃ on GaN(0001), whose elements were then changed. r²SCAN made and undid 24 defects in it, to let it settle, and relaxed its atoms and its period. A real interface has many local structures, and this is only one model. The disorder of so small a cell leaves a built-in field of about 0.6 V/nm in the film, in HSE06, which shifts its levels with depth. The Al₂O₃ has partly ordered, following the crystal, with its O in five planes, so it is no true glass, though its band edges are taken as the glass's.", "method": "XPS binding energies by ΔSCF in VASP 6.6.1, with plane waves to 420 eV and PAW potentials, in the screened hybrid HSE06, the meta-GGA r²SCAN and the GGA PBEsol, each self-consistent. A binding energy is the total energy with one core electron taken from one atom, less the ground state's, with the atoms held. The valence electrons relax about the hole. The hole is spherical and has no spin, and the other core electrons are frozen, so there are no multiplets, spin–orbit splittings, satellites or widths. The structures were relaxed beforehand in our DFT code's HSE06. The runs have the one k-point (¼, ¼, ¼). The electron leaves the cell, and the hole's periodic images are removed by this study's own solution of Komsa and Pasquarello's model, with the layers' calculated optical permittivities. That leaves a lone hole at its nearest interface, with the thick layer on each side going on for ever, and with any layer of under 8.5 Å between them as it is. No layer has free carriers. The defect has the lowest form that a search found near its site, from starts that were built by rule or proposed by learned potentials. It's named as it was built, and its bonds show what it became. Only a few of the added and near atoms have a hole. Most near ones were picked for a bond to an added atom or for the largest change of their potential in our DFT code, so they aren't typical. Each charge has the spin that a search for lower electronic states found in our DFT code, and keeps it with the hole. Of the charges that stayed at the defect, those given are up to three that HSE06 has lowest as the Fermi level crosses the gap of Al₀.₂₅Ga₀.₇₅N, with the one at its top, and the neutral one of a bare O vacancy. None under −4 was tried, and those over +4 only for some impurities and added protons. The defect's own images are removed by that model too, with static permittivities, and its cell is lined up with the clean stack at the far atoms. The PAW files are Al_GW, Ga_d, H, N and O. VASP's warning from BRMIX comes once, as a charged cell's run starts from neutral atoms' densities, and is harmless there. Where mixing didn't settle, a run went on by direct minimisation, and any error from FEXCP is that first try's.", "known_errors": "Against measurements, this study's HSE06 values (r²SCAN's at metals) were off on average by 0.32 eV (28.4%) in 55 shifts of atoms at interfaces or defects (with the right sign in 50 of the 51 of 0.3 eV or more), 0.33 eV (12.1%) in 16 shifts between layers (with the right sign in 16 of the 16 of 0.3 eV or more) and 0.42 eV (42% of a typical shift of 1 eV) in 38 lines counted from another element's or from a metal's Fermi level. Our marks are 25% with nine right signs in ten for each of the first two groups, and 0.5 eV for the third. By those, the first misses. Without GeO₂'s values, whose miss led us to change Ge's PAW file, the first group was 0.29 eV (26.6%) off, and the first misses. 49 more measured values have no calculated one. A measured peak's assignment to a bonding is itself often inferred, and some were measured on another shell, as Ga's and Ge's 3d. Of the shifts in the first two groups, Ga's 6 were 0.39 eV (55%) off, too small; O's 12 were 0.50 eV (32.1%) off. As a test of the frozen core, HSE06's shifts between gas molecules were set against all-electron ΔSCF in PySCF: Ga 2p was, on average over 2 shifts, 0.08 eV (5%) too large; Al 2p was, on average over 2 shifts, 0.15 eV (12%) off; O 1s was, on average over 15 shifts, 0.02 eV (1%) off. In r²SCAN, a cell of twice the area moved six shifts in three clean stacks by up to 0.04 eV (4% of a shift of 1 eV), and a 4 × 4 mesh of k-points by up to 0.01. A shift between two layers includes this model's interface dipole. Its error can only be judged from the band offsets, which have the functional's own error too. In our DFT code's HSE06 its barrier for holes from Al₀.₂₅Ga₀.₇₅N into amorphous Al₂O₃, at its (0001) face, is 0.77 eV (77%) under the median of 2 laboratories' measurements. Over this study's defects the size checks average 0.02, 0.03 and 0.07 eV at charges 0, ±1 and ±2 (about 9, 3 and 6% of the initial-state changes), though far-reaching forms have none. At ±3 and ±4, where few have one, the correction for the defect's images averages 0.4 eV (25%). No higher charge has one, so those are the least sure. ", "notes": ["With the defect in charge +1, the stack's own bond Ga144–H159 has broken."], "conventions": "A shift is positive where the binding energy is higher, and counts from a layer's mean line in the clean stack: Ga 2p and Al 2p from that of the Al₀.₂₅Ga₀.₇₅N and O 1s from that of the amorphous Al₂O₃. A mean line is that of the layer's regular inner atoms, with their mean initial state and the mean screening of up to three of them. A shift's initial-state part is that of the core's Kohn–Sham level in the ground state, and its final-state part is the rest, which comes from how the hole is screened. Each binding energy is calculated as a difference from the same line in a gas, and put on an absolute scale by the measured Al 2p at 79.33 eV in Al(C₅H₇O₂)₃ (as given in Schaaf, Lawrence Berkeley Laboratory preprint LBL-4176, 1975, on an old scale that is probably about 0.2 eV low) and O 1s at 539.9 eV in H₂O (as given in Huang, J. Chem. Theory Comput., 20, 7990, 2024). A shift uses no measured value. The valence edge of Al₀.₂₅Ga₀.₇₅N is its bulk's, at the layer's middle in the clean stack, in each functional's own bands, and a crystal's includes spin–orbit coupling. Its distance from this cell's last filled level is our DFT code's, with r²SCAN's for PBEsol. A measurement from the Fermi level is higher by that level's height over the edge. An IAO charge is an atom's charge in our DFT code's intrinsic atomic orbitals, in HSE06, without the hole. Atoms keep their numbers in the clean stack. A depth counts from the plane that divides two layers, which an interface's own atoms can lie on either side of. Interface 1 is the Ga face, (0001), of Al₀.₂₅Ga₀.₇₅N under Al₂O₃. Interface 2 is the N face, (000-1), of Al₀.₂₅Ga₀.₇₅N under Al₂O₃. Added atoms follow the last. A change is an atom's binding energy with the defect, less its own in the clean stack. Places in Å count from the defect's centre, with z across the layers. A size check is what a cell of twice the area, relaxed again, would add to a line's initial-state part, going by the potential at that atom in our DFT code's HSE06. The values don't include it.", "mean_lines_of_the_clean_stack": [{"line": "Al 2p", "layer": "Al₀.₂₅Ga₀.₇₅N", "inner_atoms": 11, "of_which_a_hole_counts_in_the_mean": 1, "shift_eV": "the zero", "Al 2p binding energy from the valence edge of Al₀.₂₅Ga₀.₇₅N, eV": {"HSE06": 71.44, "r²SCAN": 71.99, "PBEsol": 72.3}, "standard_deviation_of_their_initial_state_shifts_in_PBEsol_eV": 0.08, "slope_of_the_layer's_initial_state_shifts_along_z_in_PBEsol_eV_per_nm": -0.04, "part of the line that is screening by the other layers, in the continuum model, eV": 0.04}, {"line": "Ga 2p", "layer": "Al₀.₂₅Ga₀.₇₅N", "inner_atoms": 34, "of_which_a_hole_counts_in_the_mean": 1, "shift_eV": "the zero", "Ga 2p binding energy from the valence edge of Al₀.₂₅Ga₀.₇₅N, less that of gaseous GaCl₃ from the vacuum, eV": {"HSE06": -11.24, "r²SCAN": -10.66, "PBEsol": -10.32}, "standard_deviation_of_their_initial_state_shifts_in_PBEsol_eV": 0.05, "slope_of_the_layer's_initial_state_shifts_along_z_in_PBEsol_eV_per_nm": -0.04, "part of the line that is screening by the other layers, in the continuum model, eV": 0.03}, {"line": "Al 2p", "layer": "amorphous Al₂O₃", "inner_atoms": 27, "of_which_a_hole_counts_in_the_mean": 3, "shift_eV": {"HSE06": 1.28, "r²SCAN": 1.3, "PBEsol": 1.19}, "Al 2p binding energy from the valence edge of Al₀.₂₅Ga₀.₇₅N, eV": {"HSE06": 72.72, "r²SCAN": 73.29, "PBEsol": 73.49}, "standard_deviation_of_their_initial_state_shifts_in_PBEsol_eV": 0.39, "slope_of_the_layer's_initial_state_shifts_along_z_in_PBEsol_eV_per_nm": 0.51, "part of the line that is screening by the other layers, in the continuum model, eV": -0.08}, {"line": "O 1s", "layer": "amorphous Al₂O₃", "inner_atoms": 40, "of_which_a_hole_counts_in_the_mean": 3, "shift_eV": "the zero", "O 1s binding energy from the valence edge of Al₀.₂₅Ga₀.₇₅N, eV": {"HSE06": 528.96, "r²SCAN": 529.58, "PBEsol": 529.88}, "standard_deviation_of_their_initial_state_shifts_in_PBEsol_eV": 0.44, "slope_of_the_layer's_initial_state_shifts_along_z_in_PBEsol_eV_per_nm": 0.51, "part of the line that is screening by the other layers, in the continuum model, eV": -0.09}], "the_same_atoms_in_the_clean_stack": [{"atom": "Ga140", "place": "0.9 Å into the Al₀.₂₅Ga₀.₇₅N from interface 1", "bonds_angstrom": {"O155": 1.928, "N127": 1.934, "N122": 1.942, "N126": 1.953}, "iao_charge": 0.94, "Ga 2p shift, eV": {"HSE06": 0.44, "r²SCAN": 0.42, "PBEsol": 0.39}, "parts_of_PBEsol's_shift_eV": {"initial_state": 0.15, "final_state": 0.24}}, {"atom": "Al228", "place": "1.9 Å into the amorphous Al₂O₃ from interface 1", "bonds_angstrom": {"O278": 1.765, "O171": 1.772, "O162": 1.808, "O158": 1.827}, "iao_charge": 1.34, "Al 2p shift, eV": {"HSE06": 1.08, "r²SCAN": 1.08, "PBEsol": 0.97}, "parts_of_PBEsol's_shift_eV": {"initial_state": 0.3, "final_state": 0.67}}, {"atom": "O155", "place": "0.9 Å into the amorphous Al₂O₃ from interface 1", "bonds_angstrom": {"Al213": 1.818, "Al279": 1.836, "Ga140": 1.928}, "bond_angles_degrees": [95, 120, 140], "iao_charge": -0.85, "O 1s shift, eV": {"HSE06": 0.16, "r²SCAN": 0.13, "PBEsol": 0.12}, "parts_of_PBEsol's_shift_eV": {"initial_state": 0.53, "final_state": -0.41}}], "with_the_defect": [{"charge": "+1", "net_spin_moment_mu_B": 0, "Fermi levels at which our DFT code's HSE06 has it lowest of the charges that stayed at the defect, in eV over the valence edge of Al₀.₂₅Ga₀.₇₅N where that layer comes nearest, in a gap of 3.71 eV": [0.0, 2.93], "place": "0.7 Å into the amorphous Al₂O₃ from interface 1", "new_bonds_angstrom": {"H159–H286": 0.75}, "broken_bonds_angstrom": {"Ga144–H159": 2.29}, "atoms_with_a_hole": [{"atom": "Ga140", "which": "3.5 Å from the defect's centre", "place": "0.9 Å into the Al₀.₂₅Ga₀.₇₅N from interface 1", "bonds_angstrom": {"O155": 1.914, "N127": 1.926, "N122": 1.931, "N126": 1.969}, "iao_charge": 0.94, "Ga 2p shift, eV": {"HSE06": 0.84, "r²SCAN": 0.81, "PBEsol": 0.76}, "parts_of_PBEsol's_shift_eV": {"initial_state": 0.52, "final_state": 0.24}, "change_eV": {"HSE06": 0.4, "r²SCAN": 0.39, "PBEsol": 0.37}, "parts_of_PBEsol's_change_eV": {"initial_state": 0.37, "final_state": 0.0}, "size_check_eV": 0.03}, {"atom": "Al228", "which": "3.3 Å from the defect's centre", "place": "1.9 Å into the amorphous Al₂O₃ from interface 1", "bonds_angstrom": {"O278": 1.766, "O171": 1.777, "O162": 1.833, "O158": 1.833, "O212": 2.255}, "iao_charge": 1.33, "Al 2p shift, eV": {"HSE06": 1.36, "r²SCAN": 1.35, "PBEsol": 1.23}, "parts_of_PBEsol's_shift_eV": {"initial_state": 0.58, "final_state": 0.65}, "change_eV": {"HSE06": 0.28, "r²SCAN": 0.28, "PBEsol": 0.26}, "parts_of_PBEsol's_change_eV": {"initial_state": 0.28, "final_state": -0.02}, "size_check_eV": 0.02}, {"atom": "O155", "which": "3.7 Å from the defect's centre", "place": "0.9 Å into the amorphous Al₂O₃ from interface 1", "bonds_angstrom": {"Al213": 1.822, "Al279": 1.839, "Ga140": 1.914}, "bond_angles_degrees": [94, 120, 139], "iao_charge": -0.85, "O 1s shift, eV": {"HSE06": 0.49, "r²SCAN": 0.45, "PBEsol": 0.42}, "parts_of_PBEsol's_shift_eV": {"initial_state": 0.84, "final_state": -0.42}, "change_eV": {"HSE06": 0.32, "r²SCAN": 0.31, "PBEsol": 0.3}, "parts_of_PBEsol's_change_eV": {"initial_state": 0.31, "final_state": -0.01}, "size_check_eV": 0.03}], "near_atoms_angstrom": {"H286": [0.0, 0.0, 0.0], "H159": [0.66, 0.31, 0.22], "O162": [-1.85, -1.18, 0.05], "Ga144": [0.66, 1.02, -1.96], "N126": [-1.17, 0.56, -2.21], "Al147": [-1.6, -1.23, -1.69], "O272": [1.11, 1.61, 1.8], "O165": [1.92, -2.16, 0.15], "N135": [2.05, -0.23, -2.2], "O171": [-2.02, 0.77, 2.13], "Ga150": [1.58, -2.03, -1.66], "Al271": [-0.52, 1.45, 2.75], "Al228": [-3.03, -0.35, 1.18], "O232": [-0.18, -2.53, 2.08], "N132": [-0.23, -2.41, -2.3], "O176": [2.33, -0.9, 2.43], "Al200": [-1.84, -2.79, 1.03], "Ga140": [-2.51, 1.89, -1.64], "O155": [-2.86, 2.38, 0.17]}, "PBEsol's initial-state changes of the near atoms' lines, with no hole, eV": {"O162 1s": 0.37, "Ga144 2p": 1.45, "N126 1s": 0.73, "Al147 2p": 0.41, "O272 1s": 0.47, "O165 1s": 0.27, "N135 1s": 0.73, "O171 1s": 0.22, "Ga150 2p": 0.38, "Al271 2p": 0.34, "Al228 2p": 0.28, "O232 1s": 0.25, "N132 1s": 0.35, "O176 1s": 0.23, "Al200 2p": 0.26}}, {"charge": "−1", "net_spin_moment_mu_B": 0, "Fermi levels at which our DFT code's HSE06 has it lowest of the charges that stayed at the defect, in eV over the valence edge of Al₀.₂₅Ga₀.₇₅N where that layer comes nearest, in a gap of 3.71 eV": [2.94, 3.71], "place": "0.3 Å into the amorphous Al₂O₃ from interface 1", "new_bonds_angstrom": {"Ga140–H286": 1.65, "Al228–H286": 1.69}, "atoms_with_a_hole": [{"atom": "Ga140", "which": "bonded to the added H", "place": "0.8 Å into the Al₀.₂₅Ga₀.₇₅N from interface 1", "bonds_angstrom": {"H286": 1.655, "N122": 1.972, "O155": 2.008, "N127": 2.02, "N126": 2.04}, "iao_charge": 0.88, "Ga 2p shift, eV": {"HSE06": -0.36, "r²SCAN": -0.39, "PBEsol": -0.39}, "parts_of_PBEsol's_shift_eV": {"initial_state": -0.58, "final_state": 0.19}, "change_eV": {"HSE06": -0.8, "r²SCAN": -0.81, "PBEsol": -0.79}, "parts_of_PBEsol's_change_eV": {"initial_state": -0.73, "final_state": -0.06}, "size_check_eV": -0.03}, {"atom": "Al228", "which": "bonded to the added H", "place": "1.7 Å into the amorphous Al₂O₃ from interface 1", "bonds_angstrom": {"H286": 1.688, "O171": 1.796, "O278": 1.811, "O162": 1.821, "O158": 1.883}, "iao_charge": 1.28, "Al 2p shift, eV": {"HSE06": 0.05, "r²SCAN": 0.06, "PBEsol": 0.0}, "parts_of_PBEsol's_shift_eV": {"initial_state": -0.43, "final_state": 0.43}, "change_eV": {"HSE06": -1.03, "r²SCAN": -1.02, "PBEsol": -0.97}, "parts_of_PBEsol's_change_eV": {"initial_state": -0.73, "final_state": -0.24}, "size_check_eV": 0.01}, {"atom": "O155", "which": "2.3 Å from the defect's centre", "place": "0.9 Å into the amorphous Al₂O₃ from interface 1", "bonds_angstrom": {"Al279": 1.774, "Al213": 1.774, "Ga140": 2.008}, "bond_angles_degrees": [101, 120, 139], "iao_charge": -0.89, "O 1s shift, eV": {"HSE06": -0.92, "r²SCAN": -0.94, "PBEsol": -0.9}, "parts_of_PBEsol's_shift_eV": {"initial_state": -0.58, "final_state": -0.32}, "change_eV": {"HSE06": -1.08, "r²SCAN": -1.07, "PBEsol": -1.02}, "parts_of_PBEsol's_change_eV": {"initial_state": -1.11, "final_state": 0.09}, "size_check_eV": 0.0}], "near_atoms_angstrom": {"H286": [0.0, 0.0, 0.0], "Ga140": [0.1, 1.26, -1.07], "Al228": [-0.27, -0.9, 1.4], "O162": [0.93, -1.92, 0.48], "O155": [-0.4, 2.15, 0.65], "O158": [-2.03, -0.88, 0.75], "Al147": [1.07, -1.71, -1.25], "N126": [1.54, 0.03, -1.85], "Al143": [-1.99, -0.98, -1.07], "N122": [-1.68, 0.77, -1.77], "O171": [0.49, 0.27, 2.53], "N129": [-0.69, -2.19, -1.84], "Al213": [-1.76, 2.21, 1.8], "H159": [3.36, 0.59, 0.33], "O278": [-0.28, -2.29, 2.57], "O212": [-2.0, 0.75, 2.81], "Ga144": [3.3, 0.53, -1.21]}, "PBEsol's initial-state changes of the near atoms' lines, with no hole, eV": {"Ga140 2p": -0.73, "Al228 2p": -0.73, "O162 1s": -0.79, "O155 1s": -1.11, "O158 1s": -0.63, "Al147 2p": -0.49, "N126 1s": -0.8, "Al143 2p": -0.33, "N122 1s": -0.58, "O171 1s": -0.37, "N129 1s": -0.32, "Al213 2p": -0.54, "O278 1s": -0.55, "O212 1s": -0.66, "Ga144 2p": -0.4}}], "agreement_of_the_functionals_on_the_changes": {"margin": 0.1, "all methods": {"on_each_atom's_sign": {"agree": 6, "disagree": 0}, "on_each_pair's_order": {"agree": 12, "disagree": 0, "too_close_to_tell": 3}}, "r²SCAN against HSE06": {"on_each_atom's_sign": {"agree": 6, "disagree": 0}, "on_each_pair's_order": {"agree": 12, "disagree": 0, "too_close_to_tell": 3}, "mean_difference": -0.00167, "mean_absolute_difference_as_percent_of_the_mean_size": 1.3, "mean_absolute_difference_in_changes_between_atoms_as_percent_of_their_mean_size": 1.4}, "PBEsol against HSE06": {"on_each_atom's_sign": {"agree": 6, "disagree": 0}, "on_each_pair's_order": {"agree": 12, "disagree": 0, "too_close_to_tell": 3}, "mean_difference": 0.01, "mean_absolute_difference_as_percent_of_the_mean_size": 5.1, "mean_absolute_difference_in_changes_between_atoms_as_percent_of_their_mean_size": 5.7}}, "median minutes for one hole on 32 CPUs, with each functional starting from the last one's orbitals": {"PBEsol": 5.7, "r²SCAN": 5.5, "HSE06": 44.8}, "run_times": ["single points of the ground state in VASP, in PBEsol, then r²SCAN, then HSE06, 3 runs (285 to 286 atoms): 2,725 to 3,632 s each on 32 vCPUs (AMD EPYC).", "single points with a core hole in VASP, in PBEsol, then r²SCAN, then HSE06, 17 runs (285 to 286 atoms): 2,008 to 20,908 s each on 32 vCPUs (AMD EPYC, Intel Xeon)."]}